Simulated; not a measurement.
{"formula": "Zr2N2Se", "space_group": "P6_3/mmc", "property": "point defect", "of": {"defect": "S on N's site"}, "method": {"name": "r²SCAN supercell at one k-point, searched from several starting structures in PBEsol, corrected for its size, and set against HSE06's band edges", "program": "VASP 6.6.1, with our DFT code for the band edges and the permittivity, and pydefect 0.10.1 for the correction"}, "notes": ["Charges from +1 to −1 were calculated, in a supercell of 70 atoms whose images lie 9.7 Å apart. There, at one mean-value k-point, away from Γ, VASP relaxed ten defect structures with PBEsol, and then, with r²SCAN, the best at each charge that the defect held. A relaxation stops, often at its first step in the second functional, once it is predicted to gain under 4 meV more in the first or 8 meV in the second, and that gain is counted. One that runs out of steps may have up to 50 meV left. The size correction (after Kumagai and Oba) uses a static permittivity of 21 to 28 by axis.", "N₂ is taken as no richer than at 1000 K and 1 bar, and all else is at 0 K.", "Only the nearest neighbours are listed, so longer bonds may be left out."], "caution": "Some of these results are doubtful; see the notes after them.", "structure": {"cell": {"a": 3.653, "c": 13.259}, "sites": [["Zr", "4f", "1/3", "2/3", 0.0982], ["N", "4f", "1/3", "2/3", 0.5658], ["Se", "2b", 0, 0, 0.25]], "relaxed_in": "r²SCAN", "starting_structure": "a calculated one from the Materials Project"}, "values": {"host_band_gap_eV": 1.16, "stable_charges": [1, 0], "transition_levels": [{"charges": "+1/0", "above_valence_band_eV": 1.14, "below_conduction_band_eV": 0.01, "kind": "shallow donor"}], "formation_energy_with_fermi_level_at_valence_band_top_eV": {"+1": 0.71, "0": 1.86}, "formation_energy_with_fermi_level_in_mid_gap_eV": 1.29, "growth_for_these_energies": {"favours_the_defect": "most", "chemical_potentials_from_elements_at_0_K_eV": {"S": -1.92, "N": -2.2}, "in_equilibrium_with": ["solid ZrSe₂ from the Materials Project", "solid ZrS (structure by analogy)", "solid Zr₂N₂S from the Materials Project"]}}, "ground_state": {"method": "r²SCAN", "program": "our DFT code", "energy_above_hull_meV_per_atom": 0, "magnetic_order": "none"}, "notes_on_the_results": {"notes": ["Aligned by the mean electrostatic potential, HSE06's valence-band top lies 0.34 eV below r²SCAN's, and its conduction-band bottom 0.15 eV above r²SCAN's, whose gap is 0.67 eV with the supercell's settings. Unless it is said below, a deep level stays put while those edges move, so its depth changes by that edge's shift.", "The level (+1/0) is shallow: no deeper state of its electron was found by a search that began in PBEsol, and a hydrogen-like model with a calculated band mass of 0.42 free-electron masses binds it by roughly 0.011 eV.", "At a charge of +1, it has 4 Zr at 2.41 to 2.50 Å and 3 N at 2.84 Å, where N had 4 Zr at 2.16 Å and 3 N at 2.74 Å.", "At a charge of −1 the extra electrons spread widely from each of the search's usual starting structures that settled in PBEsol, whose conduction band lies too low. So four distorted starting structures were relaxed again at a k-point where that band lies 0.92 eV higher. None gave a settled structure with those electrons localised in the gap. A DX centre isn't ruled out.", "With the Fermi level at the valence-band top, the formation energy is 3.92 eV at a charge of −1. By these runs that charge is never stable, and in a larger cell the defect may not keep it.", "The remaining notes are on the crystal's structure and ground state.", "Learned potentials relaxed some other structures of this formula and put them higher, and DFT didn't calculate them, so one may still be lower.", "At its size, the gap in r²SCAN is typically 20 to 40% too narrow, by our tests, and can be under half the real one."], "on_the_method": {"known_error": "Twenty donors' levels were 0.15 eV from measured ones on average, but the seven deeper than 0.1 eV were 0.4 off and the worst 1.4; formation energies were 0.5 eV off for Schottky and Frenkel pairs, nearly all in halides, and a like calculation of neutral oxygen vacancies was 0.8 eV off."}}, "run_times": {"this_property": ["Our DFT code, r²SCAN single point (10 atoms, 98 k-points): 6 s on 4 vCPUs (Intel Xeon Platinum 8488C).", "Our DFT code, HSE06 single point with band energies (10 atoms, 128 k-points, bands at 1 k-point): 42 s on 16 vCPUs (Intel Xeon).", "Our DFT code, r²SCAN single point with band energies (10 atoms, 192 k-points, bands at 4 k-points): 6 s on 4 vCPUs (Intel Xeon).", "Our DFT code, r²SCAN DFPT Γ-point phonons, permittivity and Born charges with their ground state (10 atoms, 128 k-points, further k-points of its own for the field's response): 19 s on 16 vCPUs (AMD EPYC).", "pydefect, finite-size charge corrections, 11 runs: 2 to 4 s each on 4 vCPUs (AMD EPYC), summing to 29 s.", "Its runs, timed or not, include those on the perfect crystal, and any on an element, but not those behind its hull of competing phases."]}}